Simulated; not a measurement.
{"material": "NiAs on InAs(110)", "family": "semiconductors under one contact", "design": {"semiconductor": "InAs", "face": "(110)", "contact": "NiAs"}, "name": "NiAs on InAs(110)", "semiconductor": "InAs", "semiconductor_face": "(110)", "contact": "NiAs", "contact_structure": "NiAs type", "contact_space_group": "P6_3/mmc", "spin": "none, so any magnetic order is left out", "terminating_element": null, "segregated_element": null, "method": "Periodic cells of alternating semiconductor and contact, each with two interfaces and its own orientation of the contact, which takes the strain. The learned potential PET-MAD chose each cell's endings and arrangement. Our DFT code then relaxed all but the semiconductor's middle in r²SCAN (PAW, 480 eV). A barrier joins r²SCAN's Fermi level to the bulk's HSE06 band edges through the electrostatic potential in that middle, with spin–orbit coupling in the valence edge. It and the interface energy are means of the cell's two interfaces. The interface energy is against the bulk semiconductor and the strained contact, whose strain energy is the learned potential's, at the chemical potentials given, which are in the middle of any range that is left free, and against the pure element for any added atoms. That with no reservoir has each cell at the potentials that favour it least, of those that the two crystals allow. A relaxation has settled once its forces are under 0.12 eV/Å and the next step promises under 0.03 eV, or once they are under 0.35 eV/Å and two steps have gained under 0.03 eV.", "check_against_measurements": {"summary": "The calculated electron barriers were compared with 84 published values, for cleanly laid metals and a few silicides on 16 semiconductors, and their difference between two semiconductors under one contact was 0.42 eV off (root mean square), or 0.38 eV without two partly finished cases. Diamond, SiC, GaN and ZnO were then set aside, as their barriers had been 0.6 to 1.2 eV off in separate checks of changing the contact, and on the other eleven it was 0.30 eV off, against 0.58 eV for predicting none, with barriers that were 0.16 eV too low on average, and nearly 0.4 eV on ZnS, ZnTe and CdTe. The difference between two contacts on one III–V crystal was worse than predicting none, and so was that between two nitrides or other such compounds on Si or Ge. On Ge, counting a later comparison, six of the seven contacts that were calculated under 0.35 eV measure 0.49 to 0.60. The ordered alloys, InAs, GaSb, AlSb, AlP, BP, BAs, BeTe, CdSe, the polar faces of CdS, compound contacts on any of these but Si and Ge, hole barriers, interface energies and the effect of changing the face are unchecked.", "properties": {"electron barrier": {"bar": "missed, with an error in a change of 0.42 eV, against a bar of 0.40 and 1.50 for predicting no change, once two partly finished cases are counted", "least_change_taken_as_resolved": "0.45 eV"}}, "failed": {"a barrier's change between two contacts on one III–V crystal": "an error in a change of 0.22 eV, against a bar of 0.40 and 0.17 for predicting no change", "a barrier's change between two nitrides or other such compounds on Si or Ge": "an error in a change of 0.36 eV, against a bar of 0.40 and 0.26 for predicting no change"}}, "notes": ["arsenic's chemical potential is against its layers as r²SCAN relaxed them, which lie much further apart than in grey arsenic", "every interface is clean and at 0 K; the search lets the outer 3 to 4 Å of each crystal mix, which for a reactive metal can take up most or all of the contact, as that may be only 11 Å thick", "the search is short and can miss the lowest arrangement, and the barriers have no image lowering or band bending", "the k-mesh is shifted to leave out the zone's centre, so states at a band's very edge aren't sampled; a negative barrier means that the Fermi level lies in the band, and its size is rough", "VASP supplied the band edges' small steps from the k-mesh to the true extrema, and the spin–orbit shift"], "caution": "Some of these results are doubtful; see the notes after them.", "electron_barrier_eV": -0.42, "hole_barrier_eV": 0.67, "hse06_band_gap_eV": 0.25, "interface_energy_J_per_m2": 0.8, "interface_energy_with_no_reservoir_J_per_m2": 1.03, "values_are": "means over the cells", "cells_without_a_result": 0, "barrier_standard_error_eV": 0.1, "barrier_standard_error_is": "from the 0.14 eV by which such a contact's cells usually scatter", "chemical_potentials_against_the_elements_eV": {"In": -0.48, "As": -0.29, "Ni": -0.29}, "cells": [{"contact_face": "(10-10)", "contact_strains_percent": [-0.6, -2.1], "area_angstrom2": 52.8, "formula": "As49In24Ni30", "electron_barrier_eV": -0.44, "hole_barrier_eV": 0.69, "interface_energy_J_per_m2": 0.87, "rough_electron_barriers_at_the_semiconductors_upper_and_lower_faces_from_the_field_in_its_middle_eV": [-0.28, -0.59], "k_mesh": [4, 4, 1], "largest_force_eV_per_angstrom": 0.036, "relaxation_settled": true, "thickest_mixed_layer_angstrom": 0.0, "contact_atoms": 56, "contact_atoms_over_3.6_angstrom_from_the_semiconductors": 35, "structure_from_the_learned_potential": {"lattice_angstrom": [[0.0, 6.108, 0.0], [-8.638, 0.0, 0.0], [-3.454, -0.45, 39.763]], "species": ["Ni", "Ni", "Ni", "Ni", "Ni", "Ni", "As", "As", "As", "As", "As", "As", "Ni", "Ni", "Ni", "Ni", "Ni", "Ni", "As", "As", "In", "In", "In", "As", "In", "As", "As", "In", "As", "In", "In", "As", "In", "As", "In", "As", "In", "As", "In", "As", "In", "As", "In", "As", "In", "As", "In", "As", "In", "As", "In", "As", "In", "As", "In", "As", "In", "As", "As", "In", "In", "As", "In", "As", "In", "As", "As", "Ni", "Ni", "Ni", "Ni", "Ni", "Ni", "As", "As", "As", "As", "As", "As", "Ni", "Ni", "Ni", "Ni", "Ni", "Ni", "As", "As", "As", "As", "As", "As", "Ni", "Ni", "Ni", "Ni", "Ni", "Ni", "As", "As", "As", "As", "As", "As"], "cartesian_positions_angstrom": [[-7.905, 4.517, -16.734], [-0.753, 0.457, -16.721], [-5.055, 0.435, -16.704], [-3.584, 4.552, -16.629], [-2.152, 2.536, -16.566], [-6.456, 2.47, -16.56], [-5.789, 4.565, -15.632], [-2.887, 0.477, -15.598], [0.012, 2.48, -15.597], [0.0, 5.525, -14.698], [-5.73, 1.316, -14.457], [-2.859, 3.659, -14.423], [-5.083, 3.451, -13.751], [-3.551, 1.523, -13.602], [-7.981, 1.416, -13.576], [-2.018, 5.711, -13.549], [-6.597, 5.409, -13.537], [-0.633, 3.566, -13.53], [-7.001, 3.264, -12.455], [-1.633, 1.755, -12.269], [-4.303, 5.513, -12.232], [-8.543, 5.717, -11.717], [-2.126, 2.924, -9.791], [-4.237, 4.54, -9.771], [-6.489, 3.165, -9.725], [-0.062, 4.552, -9.429], [-6.436, 1.53, -7.635], [-4.308, 6.059, -7.576], [-2.199, 1.522, -7.566], [-0.006, 0.115, -7.425], [-2.16, 3.054, -5.399], [-4.319, 4.581, -5.399], [-6.478, 3.054, -5.399], [0.0, 4.581, -5.399], [0.0, 0.0, -3.239], [-2.16, 1.527, -3.239], [-4.319, 0.0, -3.239], [-6.478, 1.527, -3.239], [-6.478, 3.054, -1.08], [0.0, 4.581, -1.08], [-2.16, 3.054, -1.08], [-4.319, 4.581, -1.08], [-4.319, 0.0, 1.08], [-6.478, 1.527, 1.08], [0.0, 0.0, 1.08], [-2.16, 1.527, 1.08], [-2.16, 3.054, 3.239], [-4.319, 4.581, 3.239], [-6.478, 3.054, 3.239], [0.0, 4.581, 3.239], [0.0, 0.0, 5.399], [-2.16, 1.527, 5.399], [-4.319, 0.0, 5.399], [-6.478, 1.527, 5.399], [-2.139, 3.184, 7.43], [-4.381, 4.548, 7.572], [-6.508, 2.996, 7.583], [-8.588, 4.633, 7.619], [-2.246, 1.391, 9.336], [-4.347, 5.994, 9.774], [-8.616, 0.106, 9.82], [-6.405, 1.569, 9.85], [-2.587, 2.74, 11.502], [-0.309, 4.171, 11.66], [-6.341, 2.997, 12.141], [-3.703, 5.273, 12.421], [-0.436, 0.937, 12.652], [-4.101, 3.164, 13.571], [-2.666, 1.064, 13.665], [-1.27, 5.1, 13.67], [-5.604, 5.114, 13.757], [-8.469, 3.078, 13.756], [-7.097, 1.022, 13.89], [-4.887, 1.12, 14.57], [-2.02, 3.067, 14.738], [-7.712, 5.069, 14.73], [-4.868, 4.038, 15.705], [-1.987, 6.08, 15.704], [-7.816, 2.132, 15.789], [-5.613, 2.043, 16.785], [-2.748, 4.081, 16.837], [-8.463, 6.125, 16.746], [-4.171, 6.13, 16.663], [-1.324, 2.025, 16.81], [-7.033, 4.086, 16.889], [-3.463, 2.023, 17.854], [-0.584, 4.09, 17.88], [-6.31, 6.125, 17.861], [-6.321, 3.041, 18.9], [-3.472, 5.127, 18.867], [-0.556, 1.006, 18.872], [-7.053, 1.023, 19.969], [-4.168, 3.067, 19.932], [-1.292, 5.099, 19.957], [-5.611, 5.101, 19.948], [-2.742, 1.023, 19.939], [-8.485, 3.057, 19.96], [-4.918, 1.063, 21.031], [-1.991, 3.031, 21.011], [-7.759, 5.078, 21.017], [-7.763, 2.045, 22.07], [-4.895, 4.063, 22.02], [-2.03, 6.15, 22.022]]}, "structure_relaxed_in_r2scan": {"lattice_angstrom": [[0.0, 6.108, 0.0], [-8.638, 0.0, 0.0], [-3.421, -0.438, 39.746]], "species": ["Ni", "Ni", "Ni", "Ni", "Ni", "Ni", "As", "As", "As", "As", "As", "As", "Ni", "Ni", "Ni", "Ni", "Ni", "Ni", "As", "As", "In", "In", "In", "As", "In", "As", "As", "In", "As", "In", "In", "As", "In", "As", "In", "As", "In", "As", "In", "As", "In", "As", "In", "As", "In", "As", "In", "As", "In", "As", "In", "As", "In", "As", "In", "As", "In", "As", "As", "In", "In", "As", "In", "As", "In", "As", "As", "Ni", "Ni", "Ni", "Ni", "Ni", "Ni", "As", "As", "As", "As", "As", "As", "Ni", "Ni", "Ni", "Ni", "Ni", "Ni", "As", "As", "As", "As", "As", "As", "Ni", "Ni", "Ni", "Ni", "Ni", "Ni", "As", "As", "As", "As", "As", "As"], "cartesian_positions_angstrom": [[-7.912, 4.551, -16.747], [-0.781, 0.471, -16.702], [-5.084, 0.457, -16.71], [-3.573, 4.591, -16.654], [-2.167, 2.551, -16.55], [-6.492, 2.495, -16.538], [-5.791, 4.591, -15.622], [-2.911, 0.506, -15.582], [-0.02, 2.53, -15.581], [-0.01, 5.522, -14.708], [-5.766, 1.335, -14.447], [-2.886, 3.7, -14.403], [-5.1, 3.469, -13.741], [-3.597, 1.546, -13.583], [-8.029, 1.421, -13.585], [-2.016, 5.766, -13.53], [-6.626, 5.41, -13.491], [-0.646, 3.588, -13.496], [-7.024, 3.251, -12.46], [-1.656, 1.776, -12.282], [-4.33, 5.546, -12.254], [-8.58, 5.721, -11.706], [-2.125, 2.907, -9.837], [-4.232, 4.545, -9.788], [-6.493, 3.177, -9.756], [-0.08, 4.543, -9.414], [-6.436, 1.536, -7.638], [-4.306, 6.054, -7.594], [-2.203, 1.534, -7.567], [-0.011, 0.117, -7.439], [-2.16, 3.054, -5.399], [-4.319, 4.581, -5.399], [-6.478, 3.054, -5.399], [0.0, 4.581, -5.399], [0.0, 0.0, -3.239], [-2.16, 1.527, -3.239], [-4.319, 0.0, -3.239], [-6.478, 1.527, -3.239], [-6.478, 3.054, -1.08], [0.0, 4.581, -1.08], [-2.16, 3.054, -1.08], [-4.319, 4.581, -1.08], [-4.319, 0.0, 1.08], [-6.478, 1.527, 1.08], [0.0, 0.0, 1.08], [-2.16, 1.527, 1.08], [-2.16, 3.054, 3.239], [-4.319, 4.581, 3.239], [-6.478, 3.054, 3.239], [0.0, 4.581, 3.239], [0.0, 0.0, 5.399], [-2.16, 1.527, 5.399], [-4.319, 0.0, 5.399], [-6.478, 1.527, 5.399], [-2.133, 3.177, 7.457], [-4.38, 4.545, 7.562], [-6.509, 2.992, 7.604], [-8.586, 4.647, 7.624], [-2.241, 1.38, 9.345], [-4.354, 5.998, 9.786], [-8.597, 0.106, 9.866], [-6.4, 1.606, 9.887], [-2.585, 2.759, 11.505], [-0.32, 4.212, 11.683], [-6.314, 3.042, 12.234], [-3.717, 5.345, 12.422], [-0.454, 1.009, 12.706], [-4.032, 3.262, 13.573], [-2.68, 1.106, 13.698], [-1.265, 5.145, 13.679], [-5.577, 5.182, 13.796], [-8.453, 3.106, 13.806], [-7.1, 1.04, 13.902], [-4.894, 1.222, 14.584], [-1.991, 3.113, 14.792], [-7.68, 5.085, 14.795], [-4.862, 4.113, 15.722], [-1.967, 6.125, 15.728], [-7.769, 2.155, 15.822], [-5.566, 2.116, 16.787], [-2.732, 4.121, 16.891], [-8.456, 6.167, 16.792], [-4.132, 6.181, 16.696], [-1.277, 2.087, 16.842], [-7.031, 4.128, 16.96], [-3.421, 2.042, 17.872], [-0.578, 4.155, 17.914], [-6.302, 6.206, 17.88], [-6.28, 3.068, 18.909], [-3.457, 5.18, 18.885], [-0.533, 1.044, 18.886], [-7.037, 1.068, 20.008], [-4.131, 3.104, 19.937], [-1.282, 5.148, 20.0], [-5.588, 5.14, 19.954], [-2.725, 1.067, 19.958], [-8.453, 3.102, 19.953], [-4.902, 1.103, 21.053], [-1.951, 3.059, 21.019], [-7.733, 5.115, 21.017], [-7.757, 2.096, 22.1], [-4.86, 4.084, 22.018], [-2.033, 6.214, 22.038]]}}, {"contact_face": "(10-10)", "contact_strains_percent": [5.5, 3.8], "area_angstrom2": 79.1, "formula": "As69In37Ni40", "electron_barrier_eV": -0.4, "hole_barrier_eV": 0.65, "interface_energy_J_per_m2": 0.74, "k_mesh": [4, 4, 1], "largest_force_eV_per_angstrom": 0.048, "relaxation_settled": true, "thickest_mixed_layer_angstrom": 0.0, "contact_atoms": 72, "contact_atoms_over_3.6_angstrom_from_the_semiconductors": 45, "structure_from_the_learned_potential": {"lattice_angstrom": [[4.319, 6.108, 0.0], [-8.638, 6.108, 0.0], [-2.839, -1.357, 39.149]], "species": ["Ni", "Ni", "Ni", "Ni", "Ni", "Ni", "Ni", "Ni", "As", "As", "As", "As", "As", "As", "As", "As", "Ni", "Ni", "Ni", "Ni", "Ni", "Ni", "Ni", "Ni", "In", "As", "As", "In", "As", "As", "In", "In", "In", "As", "In", "In", "As", "As", "As", "In", "As", "In", "As", "In", "In", "As", "In", "As", "In", "As", "In", "As", "In", "As", "In", "As", "In", "As", "In", "As", "In", "As", "In", "As", "In", "As", "In", "As", "In", "As", "In", "As", "In", "As", "In", "As", "In", "As", "In", "As", "In", "As", "In", "As", "As", "In", "In", "As", "As", "In", "In", "As", "As", "In", "As", "In", "In", "As", "Ni", "Ni", "Ni", "Ni", "Ni", "Ni", "Ni", "Ni", "As", "As", "As", "As", "As", "As", "As", "As", "Ni", "Ni", "Ni", "Ni", "Ni", "Ni", "Ni", "Ni", "As", "As", "As", "As", "As", "As", "As", "As", "Ni", "Ni", "Ni", "Ni", "Ni", "Ni", "Ni", "Ni", "As", "As", "As", "As", "As", "As", "As", "As"], "cartesian_positions_angstrom": [[-7.618, 5.99, -16.852], [-1.053, 6.043, -16.821], [0.998, 4.533, -16.759], [-5.413, 4.567, -16.78], [-1.129, 1.44, -16.729], [-3.264, 7.484, -16.726], [-3.278, 3.018, -16.683], [-5.468, 9.188, -16.681], [-5.514, 6.891, -15.936], [-3.231, 9.776, -15.843], [-1.08, 3.681, -15.742], [1.017, 6.864, -15.725], [0.005, 0.607, -14.782], [-2.015, 6.643, -14.748], [-4.424, 3.791, -14.68], [1.881, 3.962, -14.63], [-4.279, 6.148, -14.129], [-6.444, 7.788, -14.003], [-4.518, 10.463, -13.993], [-2.308, 8.876, -13.836], [-2.274, 4.408, -13.807], [2.174, 6.212, -13.72], [-0.131, 2.82, -13.657], [0.035, 7.708, -13.66], [-6.467, 5.273, -12.94], [-4.407, 8.293, -12.858], [-2.227, 2.304, -12.592], [-0.006, 5.264, -12.446], [1.112, 1.717, -11.894], [-1.487, 7.877, -11.83], [-3.285, 5.854, -11.753], [3.636, 5.747, -11.693], [-2.102, 2.969, -9.853], [-0.001, 4.623, -9.806], [2.03, 2.936, -9.675], [-2.037, 9.292, -9.677], [-4.174, 4.663, -9.608], [-4.398, 10.5, -9.563], [2.153, 7.628, -7.624], [-0.003, 6.094, -7.587], [-2.107, 7.688, -7.574], [4.268, 6.08, -7.524], [-6.513, 7.559, -7.527], [-4.261, 6.192, -7.476], [-2.16, 9.162, -5.399], [-4.319, 4.581, -5.399], [-6.478, 9.162, -5.399], [-4.319, 10.689, -5.399], [-2.16, 3.054, -5.399], [0.0, 4.581, -5.399], [-4.319, 6.108, -3.239], [-2.16, 7.635, -3.239], [-8.638, 6.108, -3.239], [-6.478, 7.635, -3.239], [0.0, 6.108, -3.239], [-2.16, 1.527, -3.239], [-2.16, 9.162, -1.08], [-4.319, 4.581, -1.08], [-6.478, 9.162, -1.08], [-4.319, 10.689, -1.08], [-2.16, 3.054, -1.08], [0.0, 4.581, -1.08], [-4.319, 6.108, 1.08], [-2.16, 7.635, 1.08], [-8.638, 6.108, 1.08], [-6.478, 7.635, 1.08], [0.0, 6.108, 1.08], [-2.16, 1.527, 1.08], [-2.16, 9.162, 3.239], [-4.319, 4.581, 3.239], [-6.478, 9.162, 3.239], [-4.319, 10.689, 3.239], [-2.16, 3.054, 3.239], [0.0, 4.581, 3.239], [-4.319, 6.108, 5.399], [-2.16, 7.635, 5.399], [-8.638, 6.108, 5.399], [-6.478, 7.635, 5.399], [0.0, 6.108, 5.399], [-2.16, 1.527, 5.399], [2.147, 3.162, 7.438], [-4.264, 10.639, 7.481], [-2.158, 3.088, 7.545], [-4.352, 4.535, 7.597], [-0.017, 4.641, 7.612], [-2.147, 9.06, 7.632], [0.032, 0.185, 9.385], [-6.414, 7.704, 9.516], [-2.16, 1.603, 9.744], [-4.409, 6.01, 9.778], [0.061, 6.071, 9.859], [-2.194, 7.502, 9.843], [-4.212, 11.058, 11.631], [-6.084, 9.109, 11.707], [0.339, 4.446, 12.013], [-1.168, 2.174, 12.175], [-2.758, 8.471, 12.247], [-4.932, 5.487, 12.46], [-2.729, 10.828, 13.43], [3.825, 6.181, 13.54], [-5.019, 7.647, 13.57], [-0.633, 9.462, 13.652], [-3.008, 6.111, 13.691], [1.268, 7.67, 13.898], [-0.805, 4.909, 13.978], [1.679, 5.042, 14.008], [-0.955, 7.186, 14.284], [-7.11, 6.989, 14.318], [-2.81, 3.842, 14.333], [-4.903, 9.942, 14.411], [2.644, 6.842, 15.472], [-1.879, 10.142, 15.52], [0.463, 3.814, 15.529], [-3.971, 7.01, 15.593], [0.287, 6.194, 16.254], [0.423, 1.604, 16.354], [-3.97, 4.674, 16.367], [-1.767, 3.15, 16.394], [-1.815, 7.805, 16.462], [-6.097, 6.26, 16.49], [2.517, 4.661, 16.498], [-3.94, 9.291, 16.539], [-3.938, 11.569, 17.419], [0.385, 8.48, 17.339], [-6.111, 8.514, 17.425], [-1.809, 5.455, 17.357], [1.345, 5.505, 18.409], [-2.844, 8.488, 18.523], [-0.68, 2.365, 18.433], [-4.989, 5.424, 18.475], [-5.026, 7.737, 19.438], [-0.737, 4.664, 19.376], [-2.855, 10.797, 19.454], [1.452, 7.751, 19.373], [1.441, 3.176, 19.444], [-2.865, 6.211, 19.452], [3.58, 6.2, 19.421], [-0.694, 9.257, 19.396], [-5.019, 10.021, 20.326], [-0.712, 6.971, 20.38], [-7.216, 6.99, 20.407], [-2.847, 3.897, 20.32], [0.297, 3.945, 21.443], [-3.956, 6.988, 21.467], [2.494, 6.998, 21.432], [-1.73, 9.988, 21.445]]}, "structure_relaxed_in_r2scan": {"lattice_angstrom": [[4.319, 6.108, 0.0], [-8.638, 6.108, 0.0], [-2.844, -1.356, 39.183]], "species": ["Ni", "Ni", "Ni", "Ni", "Ni", "Ni", "Ni", "Ni", "As", "As", "As", "As", "As", "As", "As", "As", "Ni", "Ni", "Ni", "Ni", "Ni", "Ni", "Ni", "Ni", "In", "As", "As", "In", "As", "As", "In", "In", "In", "As", "In", "In", "As", "As", "As", "In", "As", "In", "As", "In", "In", "As", "In", "As", "In", "As", "In", "As", "In", "As", "In", "As", "In", "As", "In", "As", "In", "As", "In", "As", "In", "As", "In", "As", "In", "As", "In", "As", "In", "As", "In", "As", "In", "As", "In", "As", "In", "As", "In", "As", "As", "In", "In", "As", "As", "In", "In", "As", "As", "In", "As", "In", "In", "As", "Ni", "Ni", "Ni", "Ni", "Ni", "Ni", "Ni", "Ni", "As", "As", "As", "As", "As", "As", "As", "As", "Ni", "Ni", "Ni", "Ni", "Ni", "Ni", "Ni", "Ni", "As", "As", "As", "As", "As", "As", "As", "As", "Ni", "Ni", "Ni", "Ni", "Ni", "Ni", "Ni", "Ni", "As", "As", "As", "As", "As", "As", "As", "As"], "cartesian_positions_angstrom": [[-7.64, 5.979, -16.864], [-1.089, 6.012, -16.84], [1.005, 4.548, -16.77], [-5.449, 4.518, -16.808], [-1.119, 1.443, -16.741], [-3.264, 7.516, -16.702], [-3.281, 2.999, -16.71], [-5.478, 9.15, -16.711], [-5.516, 6.854, -15.921], [-3.246, 9.794, -15.842], [-1.091, 3.691, -15.764], [1.007, 6.861, -15.746], [0.05, 0.607, -14.768], [-2.002, 6.632, -14.73], [-4.452, 3.8, -14.679], [1.904, 3.943, -14.62], [-4.265, 6.17, -14.079], [-6.462, 7.739, -13.979], [-4.496, 10.493, -13.968], [-2.338, 8.848, -13.835], [-2.287, 4.412, -13.81], [2.204, 6.208, -13.746], [-0.138, 2.854, -13.676], [0.025, 7.67, -13.688], [-6.436, 5.244, -12.911], [-4.446, 8.324, -12.821], [-2.24, 2.293, -12.601], [0.018, 5.257, -12.478], [1.055, 1.778, -11.888], [-1.471, 7.879, -11.835], [-3.276, 5.87, -11.743], [3.667, 5.781, -11.697], [-2.094, 2.962, -9.874], [-0.014, 4.646, -9.801], [2.013, 2.947, -9.683], [-2.041, 9.303, -9.704], [-4.165, 4.659, -9.605], [-4.41, 10.504, -9.567], [2.16, 7.642, -7.614], [-0.004, 6.107, -7.589], [-2.104, 7.711, -7.573], [4.27, 6.079, -7.536], [-6.51, 7.569, -7.524], [-4.252, 6.194, -7.49], [-2.16, 9.162, -5.399], [-4.319, 4.581, -5.399], [-6.478, 9.162, -5.399], [-4.319, 10.689, -5.399], [-2.16, 3.054, -5.399], [0.0, 4.581, -5.399], [-4.319, 6.108, -3.239], [-2.16, 7.635, -3.239], [-8.638, 6.108, -3.239], [-6.478, 7.635, -3.239], [0.0, 6.108, -3.239], [-2.16, 1.527, -3.239], [-2.16, 9.162, -1.08], [-4.319, 4.581, -1.08], [-6.478, 9.162, -1.08], [-4.319, 10.689, -1.08], [-2.16, 3.054, -1.08], [0.0, 4.581, -1.08], [-4.319, 6.108, 1.08], [-2.16, 7.635, 1.08], [-8.638, 6.108, 1.08], [-6.478, 7.635, 1.08], [0.0, 6.108, 1.08], [-2.16, 1.527, 1.08], [-2.16, 9.162, 3.239], [-4.319, 4.581, 3.239], [-6.478, 9.162, 3.239], [-4.319, 10.689, 3.239], [-2.16, 3.054, 3.239], [0.0, 4.581, 3.239], [-4.319, 6.108, 5.399], [-2.16, 7.635, 5.399], [-8.638, 6.108, 5.399], [-6.478, 7.635, 5.399], [0.0, 6.108, 5.399], [-2.16, 1.527, 5.399], [2.15, 3.16, 7.449], [-4.262, 10.648, 7.475], [-2.154, 3.082, 7.554], [-4.349, 4.535, 7.58], [-0.015, 4.646, 7.603], [-2.147, 9.054, 7.644], [0.024, 0.199, 9.384], [-6.397, 7.685, 9.495], [-2.173, 1.61, 9.738], [-4.387, 5.996, 9.784], [0.065, 6.06, 9.881], [-2.188, 7.511, 9.844], [-4.205, 11.101, 11.632], [-6.046, 9.094, 11.69], [0.376, 4.413, 11.996], [-1.174, 2.182, 12.187], [-2.744, 8.484, 12.277], [-4.929, 5.491, 12.45], [-2.696, 10.843, 13.414], [3.834, 6.199, 13.556], [-4.992, 7.651, 13.556], [-0.614, 9.472, 13.644], [-3.008, 6.13, 13.697], [1.268, 7.687, 13.898], [-0.784, 4.93, 13.914], [1.706, 5.046, 14.01], [-0.96, 7.205, 14.298], [-7.088, 7.006, 14.276], [-2.792, 3.86, 14.362], [-4.866, 9.944, 14.393], [2.609, 6.825, 15.49], [-1.864, 10.125, 15.521], [0.433, 3.847, 15.518], [-3.99, 7.006, 15.615], [0.312, 6.228, 16.306], [0.42, 1.609, 16.301], [-3.952, 4.681, 16.402], [-1.768, 3.139, 16.458], [-1.836, 7.781, 16.47], [-6.114, 6.244, 16.511], [2.494, 4.641, 16.531], [-3.966, 9.308, 16.536], [-3.977, 11.59, 17.4], [0.346, 8.502, 17.362], [-6.105, 8.49, 17.425], [-1.792, 5.461, 17.372], [1.346, 5.492, 18.451], [-2.882, 8.503, 18.522], [-0.679, 2.353, 18.453], [-4.989, 5.41, 18.492], [-5.03, 7.721, 19.459], [-0.751, 4.682, 19.427], [-2.844, 10.808, 19.405], [1.454, 7.768, 19.395], [1.419, 3.155, 19.438], [-2.863, 6.214, 19.46], [3.569, 6.192, 19.434], [-0.716, 9.228, 19.45], [-5.026, 10.007, 20.328], [-0.712, 6.967, 20.4], [-7.205, 6.975, 20.413], [-2.859, 3.898, 20.336], [0.308, 3.917, 21.47], [-3.964, 6.969, 21.502], [2.502, 6.99, 21.468], [-1.804, 10.021, 21.473]]}}], "notes_on_the_results": {"notes": ["at electron barriers under 0.11 eV the Fermi level is inside r²SCAN's own conduction band, whose electrons may hold the barrier up", "the search could add or remove atoms at the chemical potentials given, as if from a reservoir, and the interface energy includes what that gained; had the two crystals been their only source, with pure elements left over, the same cells would give 1.03 J/m², or less if those elements reacted in turn"]}, "run_times": ["structure search with the learned potential PET-MAD, 2 runs (103 to 146 atoms): 620 to 815 s each on 16 vCPUs (AMD EPYC).", "r²SCAN relaxation in our DFT code, 2 runs (103 to 146 atoms): 189 to 208 s each on 16 vCPUs (AMD EPYC).", "r²SCAN single point in our DFT code (103 atoms): 547 s on 16 vCPUs (AMD EPYC).", "r²SCAN single point in our DFT code (146 atoms): 318 s on 60 vCPUs (Intel Xeon)."]}